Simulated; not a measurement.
{"material": "amorphous SiO₂/largely crystalline HfO₂ with an oxide layer of 75% U and 25% Al", "family": "dipole layers between amorphous silica and largely crystalline hafnia", "design": {"dopant": "U", "codopant": "Al", "share": 25}, "added_cations_1e14_per_cm2": {"Al": 1.81, "U": 5.44}, "method": "Learned potentials made this structure. NEP89 quenched the two films, and PET-MAD relaxed them, and then, with every mass set to 25 u, melted the middle of the stack at 5000 K, held it at 3200 K for 4.5 ps, cooled it to 1400 K in 9 ps and then to 100 K, and relaxed it. r²SCAN at 500 eV (PAW, Γ point, dipole correction) then relaxed it for up to 12 steps, towards 0.12 eV/Å. Atoms tagged 0 stayed where the potentials put them, and those tagged 2 moved as one body. The undoped stacks' and crystalline oxides' values were calculated beforehand in the DFT code, with the same PAW files. A threshold shift is the vacuum step of a blank, which is the same stack with a layer of HfO₂, less this stack's.", "check_against_measurements": "This method missed its check: for six elements, differences between mean shifts were 0.32 V off, where 0.25 was allowed and predicting no change gives 0.44. That supports a large change's direction, and not its size. The other quantities are unchecked. Measured with Al alone, in other stacks: +40 mV for each 10¹⁴/cm² (Suarez-Segovia et al., IEEE Electron Device Letters), and +0.12 V for 0.56 nm of its oxide (Zheng et al., IEEE Transactions on Electron Devices, 2022). No measured shift was compared for U.", "limits": "There is no silicon channel, gate metal or fixed charge, and the layer was put at the interface by hand. The potentials have no explicit long-range electrostatics. PET-MAD's energies favour large dipoles more than r²SCAN's do, so it probably exaggerates differences between layers. The slab's free faces can set its gap. The melt's height is fixed by an assumed volume for each oxide, which the added thickness mostly repeats.", "note": "This is one small glass. Its step scatters from glass to glass by 0.6 to 1.2 V, depending on the layer, so only the mean of many is a prediction. A state's shares are as the DFT code divides it among the atoms, and another division would give other shares.", "zero_of_the_shifts": "The blank only adds HfO₂ to HfO₂, which should shift nothing, yet its vacuum step lies 0.26 ± 0.05 V from that of the stack with no layer, for an unknown cause. So the zero of these shifts is unsure by about that much, and those from the blank were mostly more negative than the measured ones. This layer's mean shift is negative from the blank and positive from the stack with no layer, so the calculation doesn't show which way it moves a threshold.", "threshold_shift_of_all_cells_V": {"mean": -0.113, "standard_error": 0.063, "cells": 118, "mean_from_the_stack_with_no_layer": 0.161}, "r2SCAN": {"vacuum_step_hafnia_less_silica_eV": -0.776, "slab_gap_eV": 1.335, "highest_filled_state_shares": {"O": 0.95, "Si": 0.0, "Hf": 0.05, "U": 0.0, "Al": 0.0}, "lowest_empty_state_shares": {"O": 0.1, "Si": 0.0, "Hf": 0.0, "U": 0.89, "Al": 0.0}, "threshold_shift_V": -1.151, "largest_force_left_eV_per_angstrom": 0.335, "dopants": {"Al": {"effective_coordination_number": 4.96, "oxygen_bond_angstrom": 1.845, "share_of_its_oxygens_on_Si": 0.0, "share_of_its_oxygens_on_Hf": 0.75}, "U": {"effective_coordination_number": 3.95, "oxygen_bond_angstrom": 1.97, "share_of_its_oxygens_on_Si": 0.08, "share_of_its_oxygens_on_Hf": 0.52}}, "Si_O_Si_bridges": 45, "oxygens_on_one_Si": 6, "O_O_bonds": 0}, "structure_from_the_learned_potentials": {"cell_angstrom": [10.5, 10.5, 30.0], "elements": "O O O O Si O O Si Si Si O O Si O O O O Si Si O O O O O Si Si O Si O O O O O Si Si Si O Si Si Si Si O O O O O O Si O O O O O O O O O O Si Si Si O O Si O O Si O O O Si O O O O O Hf O O Hf O O O O Hf O O O O O O O Hf O Hf O Hf O O Hf O O Hf Hf Hf Hf O Hf Hf O O Hf O O Hf O O O O O O Hf Hf O Hf O O O O O Hf Hf Hf O O Hf O Hf O O Hf O O O U U O Al O O O U U O O O U U O O O O Al O O O O O O O O O O", "tags": "10110100000110001001000101100101011111111000110110010101111011101001000121111222212212211111221112221112111221121212212121112112121222221221122211111111111111111111111111111", "positions_angstrom": [[3.144, 8.9, 9.502], [8.428, 9.501, 7.408], [1.338, 2.751, 9.552], [7.556, 5.496, 13.984], [6.46, 1.243, 5.931], [9.119, 7.613, 14.221], [7.334, 5.438, 5.648], [0.918, 10.482, 6.446], [5.293, 10.36, 8.176], [8.407, 6.592, 6.107], [3.147, 2.494, 6.014], [3.633, 3.051, 13.871], [7.854, 6.302, 9.995], [2.041, 4.934, 5.985], [6.105, 4.55, 7.898], [6.341, 0.931, 7.524], [5.473, 0.212, 9.746], [0.314, 2.493, 8.258], [7.405, 8.448, 8.103], [1.06, 10.496, 10.018], [0.814, 1.424, 7.168], [8.409, 8.034, 5.276], [5.873, 8.886, 7.715], [3.247, 4.09, 11.167], [0.693, 5.272, 6.852], [6.559, 6.274, 12.926], [5.181, 4.983, 15.318], [3.574, 0.929, 6.06], [9.287, 2.164, 8.651], [4.978, 2.735, 9.708], [3.861, 0.274, 7.535], [0.519, 1.949, 19.571], [2.281, 0.068, 5.548], [1.543, 9.212, 9.161], [3.486, 8.48, 11.088], [0.015, 4.472, 11.754], [5.566, 1.495, 12.096], [0.476, 6.465, 9.553], [8.451, 3.163, 9.797], [9.126, 5.995, 14.19], [1.609, 0.179, 11.552], [7.872, 6.982, 7.599], [10.147, 10.115, 5.497], [5.003, 0.852, 5.261], [6.073, 7.633, 13.608], [0.88, 7.96, 9.917], [0.218, 3.897, 7.517], [5.844, 1.612, 10.504], [2.63, 1.46, 11.44], [9.927, 5.966, 6.081], [1.153, 6.205, 8.08], [7.783, 4.664, 9.561], [7.592, 0.254, 5.271], [9.98, 5.372, 12.959], [3.555, 4.084, 8.025], [7.366, 2.093, 10.291], [3.357, 6.862, 11.38], [4.975, 5.416, 9.928], [2.1, 2.931, 11.011], [6.264, 4.364, 6.266], [4.124, 5.443, 11.305], [9.411, 3.547, 11.037], [0.865, 5.385, 10.687], [4.898, 4.13, 8.939], [9.399, 6.499, 9.639], [6.743, 2.852, 5.817], [3.355, 4.049, 6.399], [1.091, 3.367, 12.215], [0.94, 9.397, 7.65], [4.732, 4.597, 5.711], [8.635, 9.6, 5.799], [7.271, 7.849, 9.637], [4.572, 9.472, 22.923], [7.582, 9.724, 12.426], [9.744, 5.476, 15.593], [5.995, 4.153, 20.515], [0.916, 4.257, 15.933], [7.341, 0.726, 24.683], [2.043, 9.47, 22.717], [0.801, 2.472, 24.305], [7.34, 7.728, 24.695], [2.397, 9.319, 11.971], [7.34, 4.221, 24.689], [4.897, 4.226, 24.731], [4.386, 0.275, 19.48], [4.897, 7.72, 24.734], [4.576, 2.474, 22.918], [8.136, 7.759, 20.974], [6.054, 6.459, 19.282], [8.542, 4.09, 21.038], [3.315, 4.263, 21.162], [5.91, 0.733, 20.86], [6.046, 2.473, 24.312], [9.819, 9.472, 22.926], [4.298, 7.561, 19.255], [8.137, 2.438, 18.899], [7.038, 2.381, 20.589], [4.898, 0.725, 24.734], [7.292, 5.981, 22.734], [6.044, 9.472, 24.315], [4.928, 8.951, 11.569], [3.345, 7.512, 21.03], [2.068, 2.545, 20.593], [0.795, 5.973, 24.308], [1.955, 5.954, 20.653], [0.337, 0.815, 14.545], [8.448, 0.753, 21.107], [3.457, 7.723, 23.203], [6.04, 5.974, 24.315], [0.795, 4.264, 20.622], [3.276, 9.147, 18.501], [8.704, 7.724, 23.216], [6.964, 10.108, 15.419], [7.29, 9.474, 22.73], [7.463, 5.851, 20.526], [4.574, 5.975, 22.915], [10.153, 4.226, 24.736], [2.849, 3.853, 16.561], [2.094, 7.726, 24.681], [8.558, 5.584, 18.791], [9.82, 5.976, 22.922], [9.813, 3.477, 19.389], [7.344, 9.655, 20.606], [3.465, 2.865, 19.151], [3.46, 4.224, 23.2], [1.781, 10.395, 15.459], [4.664, 6.813, 17.196], [2.047, 2.475, 22.717], [5.502, 9.064, 19.907], [2.094, 4.22, 24.674], [8.538, 8.739, 15.728], [3.462, 0.723, 23.2], [8.708, 4.225, 23.215], [10.154, 0.724, 24.734], [9.823, 2.476, 22.922], [0.799, 9.47, 24.307], [0.598, 6.916, 19.614], [8.711, 0.724, 23.212], [2.094, 0.721, 24.671], [7.254, 7.117, 16.498], [10.296, 6.5, 17.916], [2.044, 5.979, 22.721], [10.151, 7.721, 24.739], [7.296, 2.479, 22.728], [3.412, 6.015, 15.913], [6.895, 1.004, 17.151], [5.29, 2.102, 16.113], [4.047, 2.79, 17.413], [3.173, 0.81, 20.954], [1.592, 6.368, 16.865], [2.175, 5.401, 14.579], [5.987, 9.828, 13.207], [3.504, 9.919, 16.369], [5.158, 4.21, 17.938], [5.228, 5.277, 12.555], [7.439, 3.756, 16.682], [6.676, 5.396, 17.098], [5.387, 2.995, 14.018], [0.31, 2.665, 15.065], [9.417, 0.01, 15.522], [5.336, 10.031, 17.31], [0.451, 0.44, 12.619], [4.411, 4.346, 19.663], [5.668, 1.722, 18.632], [7.688, 10.271, 18.426], [0.154, 4.318, 17.782], [3.294, 1.073, 17.45], [7.417, 6.297, 11.557], [9.631, 8.185, 17.23], [4.516, 10.45, 14.216], [3.47, 8.23, 15.419], [7.114, 2.592, 14.117], [3.326, 5.728, 19.166]]}, "structure_after_r2SCAN": {"cell_angstrom": [10.5, 10.5, 30.0], "elements": "O O O O Si O O Si Si Si O O Si O O O O Si Si O O O O O Si Si O Si O O O O O Si Si Si O Si Si Si Si O O O O O O Si O O O O O O O O O O Si Si Si O O Si O O Si O O O Si O O O O O Hf O O Hf O O O O Hf O O O O O O O Hf O Hf O Hf O O Hf O O Hf Hf Hf Hf O Hf Hf O O Hf O O Hf O O O O O O Hf Hf O Hf O O O O O Hf Hf Hf O O Hf O Hf O O Hf O O O U U O Al O O O U U O O O U U O O O O Al O O O O O O O O O O", "tags": "10110100000110001001000101100101011111111000110110010101111011101001000121111222212212211111221112221112111221121212212121112112121222221221122211111111111111111111111111111", "positions_angstrom": [[3.232, 8.801, 9.409], [8.428, 9.501, 7.408], [1.331, 2.737, 9.547], [7.504, 5.22, 13.924], [6.46, 1.243, 5.931], [8.995, 7.328, 14.441], [7.334, 5.438, 5.648], [0.918, 10.482, 6.446], [5.293, 10.36, 8.176], [8.407, 6.592, 6.107], [3.147, 2.494, 6.014], [3.676, 2.832, 13.74], [7.897, 6.304, 9.967], [2.041, 4.934, 5.985], [6.105, 4.55, 7.898], [6.341, 0.931, 7.524], [5.473, 0.193, 9.741], [0.314, 2.493, 8.258], [7.405, 8.448, 8.103], [1.215, 10.476, 9.936], [0.814, 1.424, 7.168], [8.409, 8.034, 5.276], [5.873, 8.886, 7.715], [3.215, 4.079, 11.139], [0.693, 5.272, 6.852], [6.587, 6.111, 12.885], [5.141, 4.637, 15.268], [3.574, 0.929, 6.06], [9.287, 2.164, 8.651], [4.964, 2.733, 9.718], [3.861, 0.274, 7.535], [0.505, 1.273, 19.431], [2.281, 0.068, 5.548], [1.629, 9.159, 9.11], [3.578, 8.396, 10.998], [-0.006, 4.413, 11.765], [5.592, 1.374, 12.054], [0.494, 6.47, 9.564], [8.464, 3.161, 9.781], [9.052, 5.738, 14.259], [1.718, 0.128, 11.474], [7.872, 6.982, 7.599], [10.147, 10.115, 5.497], [5.003, 0.852, 5.261], [6.19, 7.5, 13.576], [0.983, 7.938, 9.935], [0.218, 3.897, 7.517], [5.845, 1.596, 10.468], [2.677, 1.453, 11.421], [9.927, 5.966, 6.081], [1.153, 6.205, 8.08], [7.896, 4.681, 9.469], [7.592, 0.254, 5.271], [9.976, 5.265, 13.014], [3.555, 4.084, 8.025], [7.348, 2.117, 10.268], [3.336, 6.809, 11.365], [4.985, 5.404, 9.932], [2.095, 2.902, 10.999], [6.264, 4.364, 6.266], [4.115, 5.403, 11.296], [9.363, 3.502, 11.078], [0.799, 5.352, 10.69], [4.898, 4.13, 8.939], [9.423, 6.618, 9.627], [6.743, 2.852, 5.817], [3.355, 4.049, 6.399], [1.076, 3.305, 12.2], [0.94, 9.397, 7.65], [4.732, 4.597, 5.711], [8.635, 9.6, 5.799], [7.261, 7.832, 9.632], [4.497, 8.773, 22.818], [7.737, 9.574, 12.188], [9.63, 5.068, 15.626], [5.94, 3.467, 20.375], [0.77, 3.752, 15.836], [7.266, 0.027, 24.577], [1.968, 8.772, 22.611], [0.726, 1.774, 24.2], [7.265, 7.029, 24.589], [2.58, 9.32, 11.888], [7.265, 3.522, 24.583], [4.822, 3.528, 24.626], [4.324, -0.301, 19.311], [4.822, 7.022, 24.628], [4.501, 1.776, 22.812], [8.037, 7.062, 20.888], [5.916, 5.796, 19.242], [8.478, 3.395, 20.908], [3.27, 3.598, 21.051], [5.839, 0.074, 20.755], [5.97, 1.774, 24.206], [9.744, 8.773, 22.82], [4.197, 6.987, 19.173], [8.12, 1.787, 18.747], [6.994, 1.7, 20.452], [4.823, 0.026, 24.628], [7.216, 5.282, 22.628], [5.969, 8.773, 24.209], [5.076, 8.739, 11.432], [3.261, 6.876, 20.933], [2.038, 1.87, 20.487], [0.72, 5.274, 24.202], [1.892, 5.28, 20.563], [0.369, 0.387, 14.424], [8.375, 0.04, 20.947], [3.382, 7.024, 23.097], [5.965, 5.275, 24.209], [0.754, 3.568, 20.536], [3.277, 8.6, 18.348], [8.629, 7.026, 23.111], [7.191, 10.132, 15.232], [7.215, 8.775, 22.624], [7.366, 5.157, 20.442], [4.499, 5.276, 22.809], [10.078, 3.528, 24.63], [2.698, 3.303, 16.435], [2.019, 7.027, 24.575], [8.401, 4.998, 18.669], [9.745, 5.277, 22.816], [9.808, 2.794, 19.296], [7.235, 8.953, 20.603], [3.44, 2.243, 19.037], [3.385, 3.525, 23.094], [2.084, 10.296, 15.14], [4.531, 6.348, 17.121], [1.972, 1.776, 22.611], [5.52, 8.463, 19.63], [2.019, 3.521, 24.568], [8.484, 8.425, 16.024], [3.387, 0.024, 23.094], [8.633, 3.526, 23.109], [10.078, 0.025, 24.629], [9.748, 1.778, 22.816], [0.724, 8.772, 24.201], [0.461, 6.213, 19.612], [8.636, 0.025, 23.106], [2.018, 0.022, 24.565], [7.156, 6.68, 16.565], [10.176, 5.905, 17.89], [1.969, 5.28, 22.616], [10.076, 7.022, 24.633], [7.221, 1.78, 22.622], [3.273, 5.531, 15.854], [6.911, 0.747, 16.922], [5.179, 1.698, 15.97], [3.906, 2.269, 17.262], [3.124, 0.139, 20.807], [1.507, 5.788, 16.881], [2.03, 4.949, 14.534], [6.174, 9.623, 13.023], [3.558, 9.4, 16.161], [5.043, 3.676, 17.802], [5.215, 5.194, 12.53], [7.338, 3.27, 16.619], [6.566, 4.939, 17.082], [5.422, 2.772, 13.94], [0.062, 2.199, 14.995], [9.719, -0.647, 15.515], [5.361, 9.479, 16.922], [0.483, 0.256, 12.474], [4.356, 3.741, 19.557], [5.721, 1.114, 18.523], [7.773, 9.742, 17.781], [0.048, 3.713, 17.696], [3.352, 0.498, 17.398], [7.453, 6.19, 11.527], [9.628, 7.674, 17.366], [4.677, 9.97, 14.097], [3.199, 7.682, 15.258], [7.136, 2.302, 14.091], [3.245, 5.11, 19.065]]}, "run_times": ["melt and quench of 2 cells with the learned potential PET-MAD, 64 runs (173 atoms): 2,999 to 6,741 s each on 4 vCPUs (AMD EPYC, Intel Xeon).", "r²SCAN relaxation, 126 runs (173 atoms): 633 to 6,068 s each on 16 vCPUs (AMD EPYC, Intel Xeon).", "HSE06 single point, 4 runs (173 atoms): 687 to 966 s each on 16 vCPUs (AMD EPYC, Intel Xeon)."]}